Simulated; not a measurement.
{"formula": "MnSe2", "space_group": "Pa-3", "property": "a magnetic insulator's quasiparticle gap, and each spin's band edges", "method": {"name": "spin-polarised G₀W₀, starting from the crystal as relaxed in r²SCAN", "program": "VASP 6.6.1; our DFT code", "settings": {"start": "HSE06"}, "as_run": ["G₀W₀ from HSE06, by VASP, on its structure and magnetic order from r²SCAN, with the screening's full dependence on frequency and without spin–orbit coupling or phonons."], "in_general": "One step of many-body perturbation theory corrects each spin's band edges, in the ground state's magnetic order. Multiplets and phonons are left out, as is spin–orbit coupling unless named. Against 15 magnets' measured, mostly optical gaps, G₀W₀ from r²SCAN missed by 0.35 eV on average. From HSE06 it was near for Mn²⁺, and otherwise 0.8–1.8 eV too wide. In one more, nearly gapless in r²SCAN, both were far too narrow. VASP calculates every self-energy. Our own scripts extrapolate its results in mesh and basis, carry the basis's effect from state to state by a fit, interpolate between k-points, and add spin–orbit shifts from r²SCAN+U, or else PBEsol+U."}, "caution": "Some of these results are doubtful; see the notes after them.", "values": {"band_gap_by_G₀W₀_from_HSE06_in_eV": null, "least_direct_gap_within_one_spin_by_G₀W₀_from_HSE06_in_eV": null, "splitting_of_the_conduction_edge_between_the_spins_by_G₀W₀_from_HSE06_in_eV": null, "splitting_of_the_valence_edge_between_the_spins_by_G₀W₀_from_HSE06_in_eV": null, "edges_in_opposite_spins_by_G₀W₀_from_HSE06": null, "band_gap_of_the_HSE06_run_from_which_G₀W₀_starts_in_eV": null, "margin_from_the_conduction_edge_up_to_the_lowest_empty_d_level_by_G₀W₀_from_HSE06_in_eV": null, "band_gap_by_G₀W₀_from_HSE06_with_spin–orbit_coupling_in_eV": null, "splitting_of_the_conduction_edge_between_the_spins_by_G₀W₀_from_HSE06_with_spin–orbit_coupling_in_eV": null, "margin_from_the_conduction_edge_up_to_the_lowest_empty_d_level_by_G₀W₀_from_HSE06_with_spin–orbit_coupling_in_eV": null}, "structure": {"cell": {"a": 6.407}, "sites": [["Mn", "4a", 0, 0, 0], ["Se", "8c", 0.3924, 0.3924, 0.3924]], "relaxed_in": "r²SCAN", "starting_structure": "a measured one from the Crystallography Open Database"}, "notes_on_the_results": {"notes": ["G₀W₀ from HSE06, by VASP, on its structure and magnetic order from r²SCAN, with the screening's full dependence on frequency and without spin–orbit coupling or phonons.", "Band gap by G₀W₀: not settled. It is roughly 2.0 eV, but the error is too large to count it.", "By their charge within the atoms' spheres, at the nearest k-points that were calculated, the states at the top are 47% Se p and 23% Mn d, and those at the bottom 33% Se p and 14% Mn d. At the k-points that were calculated, the lowest empty level with 35% or more of its charge in d orbitals lies 1.63 eV above the bottom. It has 57% in them, with most on Mn. In HSE06 that margin is 1.44 eV. In these runs HSE06's own gap is 1.68 eV. The electrons' permittivity ε∞, in the RPA on HSE06's orbitals, is 7.2 on the finest mesh, and 6.5 on the one before. The quasiparticles' weights Z are 0.77 at the top and 0.77 at the bottom.", "Convergence: meshes of 2 and 4 k-points, with the screening and the empty bands cut off at 100 eV, put the two edge states 1.99 eV apart. Extrapolating the mesh changes that by −0.03 eV, and extrapolating the basis by 0.00 eV. These steps are numerical, and only their sum is G₀W₀'s gap. The basis's effect was found by G₀W₀ from r²SCAN+U on a coarse mesh, in the chemical cell with parallel spins, with cutoffs of up to 330 eV, and carried to these states by a fit on their orbitals. The gap's numerical error is about ±0.33 eV, mostly from interpolating between the mesh's k-points."], "on_the_method": {"caveats": ["The gap's numerical error is about ±0.33 eV, mostly from interpolating between the mesh's k-points."]}}, "run_times": {"this_calculation": ["Our DFT code, r²SCAN single point with band energies (24 atoms, 64 k-points, bands at 1 k-point, spin-polarised): 31 s on 16 vCPUs (Intel Xeon)."]}}